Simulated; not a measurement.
{"formula": "C14H16CuN8O10", "space_group": "P-1", "property": "band gap", "method": {"name": "HSE06, without phonons or spin–orbit coupling", "program": "dft", "known_error": "In our tests on nine magnetic oxides of copper, HSE06's gap was always wider than the measured one, by 1.4 eV on average."}, "notes": ["The least direct gap is taken within one spin.", "Excitations within a partly filled d shell can absorb light far below this gap.", "Coordinates of k are in the reciprocal axes of the conventional cell.", "The remaining notes are on the crystal's structure and ground state.", "r²SCAN binds monovalent Cu in oxides too weakly against divalent Cu and the metal, by about 0.1 eV for each Cu atom in our test against measurement. So it makes Cu₂O unstable against CuO and Cu, though the real one is stable.", "r²SCAN+rVV10 can choose the wrong magnetic order, or give one to a crystal that really has none."], "caution": "The crystal's structure or ground state is in some doubt; see the notes after the results.", "values": {"band_gap_eV": 3.7, "gap_type": "between opposite spins", "valence_top_at": "zone-boundary point k = (0, 0.5, 0.5)", "conduction_bottom_at": "zone-boundary point k = (0, 0, 0.5)", "least_direct_gap_eV": 3.87, "least_direct_gap_at": "zone-boundary point k = (0, 0.5, 0.5)", "sizes_of_the_largest_moments_within_atomic_spheres_μB": {"Cu": 0.75}}, "structure": {"cell": {"a": 6.864, "b": 7.335, "c": 9.742, "alpha": 71.12, "beta": 89.82, "gamma": 76.86}, "sites": [["Cu", "1a", 0, 0, 0], ["C", "2i", 0.2864, 0.669, 0.2136], ["C", "2i", 0.2794, 0.534, 0.7462], ["C", "2i", 0.3035, 0.0895, 0.6403], ["C", "2i", 0.3031, 0.6123, 0.4785], ["C", "2i", 0.3808, 0.9164, 0.8681], ["C", "2i", 0.3966, 0.5239, 0.619], ["C", "2i", 0.4044, 0.588, 0.3594], ["O", "2i", 0.035, 0.2896, 0.047], ["O", "2i", 0.1171, 0.6799, 0.7155], ["O", "2i", 0.2277, 0.8557, 0.1582], ["O", "2i", 0.2467, 0.5453, 0.1613], ["O", "2i", 0.3308, 0.4129, 0.8684], ["N", "2i", 0.1443, 0.1314, 0.7088], ["N", "2i", 0.194, 0.0203, 0.8525], ["N", "2i", 0.354, 0.1157, 0.3018], ["N", "2i", 0.4539, 0.9562, 0.7354], ["H", "2i", 0.0788, 0.639, 0.0299], ["H", "2i", 0.0498, 0.6811, 0.8082], ["H", "2i", 0.1498, 0.3362, 0.0013], ["H", "2i", 0.1483, 0.6963, 0.4612], ["H", "2i", 0.2607, 0.0501, 0.2629], ["H", "2i", 0.3177, 0.1435, 0.5243], ["H", "2i", 0.3146, 0.2663, 0.2503], ["H", "2i", 0.4636, 0.8141, 0.9677]], "relaxed_in": "r²SCAN+rVV10", "starting_structure": "a measured one from the Crystallography Open Database"}, "ground_state": {"method": "r²SCAN+rVV10", "program": "dft", "energy_above_hull_meV_per_atom": 224, "band_gap_eV": 1.54, "magnetic_order": "ferromagnetic", "kind_of_order_is_decided_in_this_method": false}, "notes_on_the_results": {"notes": ["The valence top is in the majority spin, and the conduction bottom in the other.", "The remaining notes are on the crystal's structure and ground state.", "Its volume ends 5% smaller than in the measured structure from which it began. The calculation leaves out thermal and zero-point expansion.", "The magnetic order is undecided, since the lowest states are too close to rank with confidence.", "The gap depends on the order: in r²SCAN+rVV10 and on the same k-points, another state, with opposed spins and no net moment, has a gap that is 0.15 eV wider."]}, "run_times": {"this_property": ["HSE06 single point with band energies (49 atoms, 18 k-points, bands at 9 k-points, spin-polarised): 1.7 min on 16 vCPUs (AMD EPYC)."]}}